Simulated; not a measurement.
{"formula": "Y4Se7", "space_group": "P-42m", "property": "optical response and colour of a metal", "method": {"name": "r²SCAN", "program": "dft", "known_error": "In our tests on 21 metals, its reflectance near 633 nm missed the measured one by 4 percentage points in the median, but by 19 to 28 in copper, TiN and AuAl₂, and in an earlier test by 38 in VN."}, "notes": ["The spectrum is that of independent particles, without local fields or spin–orbit coupling. The free electrons' damping isn't calculated, but taken as 0.1 eV. The transitions between bands are smeared by 0.1 eV, and their lifetimes, which would smooth peaks and dips, are left out.", "A reflectance is a flat surface's at normal incidence, and the colour is that of its mirror reflection in daylight. They and ε are means over polarisations. The film is free-standing and has that mean ε, and the sunlight is AM1.5G. The sphere is far smaller than the wavelength, and a value for a range is a mean over photon energy. The dip is the lowest clear local minimum from 390 to 750 nm, and its place is only rough.", "The lowest plasmon is taken as the first energy at which ε₁ rises through zero with an ε₂ under 2, or under 5 if that zero is sharp. The strongest peak of energy loss can lie far higher."], "structure": {"cell": {"a": 5.672, "c": 8.248}, "sites": [["Y", "4n", 0.245, 0.245, 0.2711], ["Se", "1a", 0, 0, 0], ["Se", "2e", 0.5, 0, 0], ["Se", "4n", 0.2536, 0.2536, 0.6333]], "relaxed_in": "r²SCAN", "starting_structure": "a calculated one, made by putting other elements into a structure from the Materials Project or the Crystallography Open Database and relaxing it with the learned potential PET-OMat"}, "values": {"unscreened_plasma_energy_of_free_electrons_eV": 4.02, "least_unscreened_plasma_energy_over_polarisations_eV": 0.69, "polarisation_of_plasmon_and_onset": "across c", "lowest_plasmon_eV": 1.7, "interband_onset_eV": null, "width_of_clear_window_above_plasmon_eV": 0.44, "reflectance_percent": {"450 nm": 23, "550 nm": 18, "633 nm": 13, "650 nm": 13}, "permittivity_at_633_nm": {"ε1": 4.5, "ε2": 1.0}, "dip_in_reflectance": {"wavelength_nm": 660, "reflectance_percent": 13}, "interband_ε2": {"0.5 eV": 1.8, "0.75 eV": 0.71, "1 eV": 0.38, "1.25 eV": 0.31, "1.5 eV": 0.43, "2 eV": 0.84, "3 eV": 2.2, "5 eV": 11}, "colour_CIELAB": {"L*": 49, "a*": -4, "b*": -11, "C*": 12}, "sunlight_absorbed_by_an_opaque_piece_percent": 60, "daylight_through_a_10_nm_film_percent": 82, "width_of_hyperbolic_range_eV": 1.3, "absorption_of_a_small_sphere_in_water_um2_per_um3": {"400 to 700 nm": 4.9, "700 to 1350 nm": 20}, "mean_interband_ε2_from_800_to_2500_nm": 0.58}, "ground_state": {"method": "r²SCAN", "program": "dft", "energy_above_hull_meV_per_atom": 42, "magnetic_order": "none"}, "notes_on_the_results": {"notes": ["The free electrons' plasma energy is 4.02 eV (4.9 across c and 0.7 along c). The plasmon is given for light polarised across c, where the crystal conducts best. With the transitions between bands, the lowest plasmon lies at 1.70 eV, where that polarisation's ε₁ rises through zero and ε₂, with the free electrons' part, is 1.3. By axis, the lowest plasmons are: 1.70 eV across c and none under 8 eV (a zero at 0.22 eV is too damped) along c.", "Up to 8 eV, the mean ε₂ of the transitions between bands has a local peak of 12 at 5.3 eV. For light polarised across c, the ε₂ of the transitions between bands is already over 1 at 0.3 eV, the lowest energy that is looked at, so no onset is given. But it falls under 1 higher up. Counting only energies below 5 eV, it stays there longest from 0.71 eV, and that stretch ends at 2.14 eV. It stays under 1 from the plasmon up to 2.14 eV, which is a clear window of 0.44 eV.", "At 633 nm, by axis, ε is 2.1 + 1.3i across c and 9.4 + 0.60i along c. Depending on the polarisation, it reflects 7% across c and 26% along c, a contrast of 19 points.", "Between 0.5 and 5 eV, a small sphere of it in water absorbs with its most prominent peak at 1.46 eV, where its cross-section for each volume is 88 μm² per μm³ and ε is −3.4 + 1.2i for the polarisation that absorbs most. The sphere's plasmon needs ε₁ near −3.5 and a small ε₂.", "From 0.3 eV, the lowest energy that is looked at, to 1.60 eV the crystal is hyperbolic: ε₁ is negative for one polarisation and positive for another, and in both larger in size than ε₂. The loss matters least at 0.99 eV, where ε is −18 + 2.9i across c and 7.9 + 0.30i along c. Its upper end is set by the negative ε₁, and just beyond it ε is −1.1 + 1.2i across c."]}, "run_times": {"this_property": ["r²SCAN single point with independent-particle optics (11 atoms, 216 k-points, 173 bands, k·p interpolation between the k-points): 1.8 min on 4 vCPUs (AMD EPYC)."]}}